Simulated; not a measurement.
{"formula": "Au2SeS", "space_group": "Cm", "property": "piezoelectric response", "method": {"name": "r²SCAN+rVV10, from the Berry phases and stresses of strained cells, the Born charges and the vibrations at Γ, at 0 K, with the response to a field in r²SCAN", "program": "dft", "known_error": "In our tests of r²SCAN on three crystals like wurtzite, d₃₃ was 2 to 20% from the measured one, and a soft crystal's coefficients, or those whose electrons' and atoms' parts largely cancel, can be much further off."}, "notes": ["The coefficients are the independent ones of one domain, in Voigt's notation, with x along a and y in the plane of a and b. e is for a held strain, and d for a free crystal. Both change sign in the inverted crystal.", "The values leave out spin–orbit coupling."], "caution": "Some of these results are doubtful; see the notes after them.", "structure": {"cell": {"a": 8.284, "b": 3.59, "c": 6.262, "beta": 104.91}, "sites": [["Au", "2a", 0, 0, 0], ["Au", "2a", 0.4996, 0, 0.4857], ["Se", "2a", 0.1581, 0, 0.7236], ["S", "2a", 0.8529, 0, 0.2667]], "relaxed_in": "r²SCAN+rVV10", "starting_structure": "a calculated one from the Open Quantum Materials Database"}, "values": {"largest_longitudinal_e_C_per_m2": 0.28, "largest_longitudinal_d_pC_per_N": 12.7, "largest_shear_d_pC_per_N": 27.4, "size_of_hydrostatic_d_pC_per_N": 8.4, "largest_longitudinal_g_mV_m_per_N": 121, "largest_thickness_coupling_k2_percent": 2.2, "largest_shear_thickness_coupling_k2_percent": 1.5, "largest_clamped_film_e31f_C_per_m2": 0.17, "largest_harvesting_figure_GPa": 0.28, "e_C_per_m2": {"e11": -0.16, "e12": -0.05, "e13": -0.14, "e15": -0.04, "e24": -0.13, "e26": -0.13, "e31": -0.09, "e32": -0.02, "e33": -0.11, "e35": -0.11}, "d_pC_per_N": {"d11": -6.9, "d12": 1.0, "d13": -0.4, "d15": -7.3, "d24": -0.9, "d26": -27.4, "d31": -5.5, "d32": 1.6, "d33": -1.6, "d35": -11.1}, "elastic_constants_GPa": {"C11": 36.3, "C12": 17.5, "C13": 27.8, "C22": 115, "C23": 29.5, "C33": 48.9, "C44": 18.6, "C55": 16.9, "C66": 4.7, "C15": -11.4, "C25": 5.6, "C35": -6.4, "C46": 4.1}}, "ground_state": {"method": "r²SCAN+rVV10", "program": "dft", "energy_above_hull_meV_per_atom": 4, "magnetic_order": "none"}, "notes_on_the_results": {"notes": ["The longitudinal e is largest in size along (x, y, z) = (0.69, 0.00, 0.72), at −0.28 C/m². Of that, −0.07 comes from the electrons with the atoms held, and −0.21 from the atoms' shifts.", "A plate's most nearly longitudinal thickness vibration has a coupling k² of up to 2.2%, with the plate's normal along (x, y, z) = (0.89, 0.00, 0.45). Along it, the static permittivity with the cell held is 10.7, and the stiffness against stretching is 28 GPa. A shear thickness vibration's k² is up to 1.5%, with the normal along b. Its motion is along (x, y, z) = (0.96, 0.00, −0.27), with an e of 0.09 C/m² in size and a stiffness at zero field of 3.6 GPa. The static permittivity along that normal is 18.5.", "In a film that its substrate holds in the plane, the transverse coefficient e₃₁,f, which is the charge on its faces for a stretch in the plane, is up to 0.17 C/m² in size, with the film's normal along (x, y, z) = (0.66, 0.00, 0.75). With that normal, e₃₁,f is +0.17 C/m² for a stretch along (x, y, z) = (0.00, 1.00, 0.00), against +0.06 for one across that. Of the +0.17, +0.17 comes from the electrons with the atoms held, and 0.00 from the atoms' shifts. The harvesting figure e₃₁,f²/ε is up to 0.28 GPa, with the normal along (x, y, z) = (0.86, 0.00, 0.51), where the film's relative permittivity is 11.4.", "In size, the largest longitudinal d is 12.7 pC/N, along (x, y, z) = (0.73, 0.59, 0.34). The largest voltage coefficient g of a plate with electrodes on its faces, which is d over the free crystal's permittivity, both along its normal, is 121 mV m/N, along (x, y, z) = (0.92, 0.00, 0.39). The largest shear coefficient of any cut is 27.4 pC/N in size, with the field along b, and the shear in a plane that contains the field. The hydrostatic coefficient, which is the polarisation that an equal pressure on all sides gives, is 8.4 pC/N in size.", "A run warned that its k-mesh is coarse for the Berry phase, since the states at two neighbouring points overlap by only 0.78. So e and the figures that follow from it may be off, by an amount that we haven't tested.", "The remaining notes are on the crystal's structure and ground state.", "In r²SCAN+rVV10, a gap as narrow as this crystal's is often half the real one, or less."]}, "run_times": {"this_property": ["r²SCAN+rVV10 finite-difference Γ-point phonons with their ground state (4 atoms, 240 k-points): 36 s on 16 vCPUs (AMD EPYC).", "r²SCAN DFPT permittivity and Born charges with their ground state (4 atoms, 240 k-points, further k-points of its own for the field's response): 25 s on 16 vCPUs (AMD EPYC).", "r²SCAN+rVV10 single point with Berry-phase polarisation, 9 runs (4 atoms, 486 k-points): 16 to 28 s each on 4 vCPUs (AMD EPYC), summing to 3.2 min.", "Together these used 29 vCPU-minutes."]}}